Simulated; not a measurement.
{"material": "amorphous Al₂Sn₂O₇ on 3C-SiC", "family": "amorphous insulators on silicon, germanium and other cubic channels", "design": {"channel": "3C-SiC", "host": "Sn", "guest": "Al", "share": 0.5, "nitrogen": 0}, "what": "one periodic stack of amorphous Al₂Sn₂O₇ and 3C-SiC(001), with two interfaces", "formula": "Al16Sn16C60O76Si70", "method": "A stack is periodic, with two abrupt interfaces on 3C-SiC(001), and has no native oxide, interlayer, hydrogen or fixed charge. Both of the channel's faces end in Si. The insulator has just enough extra anions to take the electrons of the faces' cut bonds. The insulator was melted and quenched between the faces by the learned potential PET-MAD, with every mass set to 25 u, under restraints that keep the channel whole, its back bonds free of anions, the anions apart and the film unpolarised. Then r²SCAN relaxed it for up to about eight steps at one k-point, with the channel's inner planes held, and lined up the two sides by the potentials at their atoms. The insulator's edges are medians over 6 cells of the glass alone, which PET-MAD quenched and r²SCAN relaxed. They are from PBE0 with 1/ε∞ of exact exchange, in one snapshot of PET-MAD's zero-point and 300 K vibrations. The channel's edges are HSE06's at r²SCAN's lattice, with the valence edge raised as spin–orbit coupling raises r²SCAN's. The code is our DFT code, but for the channel's lattice and spin–orbit shift and the glass's ε∞, which are VASP's.", "check_against_measurements": {"summary": "This method failed its check, against internal photoemission from one group on 12 channels and photoemission from seven groups on silicon. Between channels, a change in the insulator's conduction edge over the channel's valence edge was 0.68 eV off (root mean square), where 0.5 was allowed and predicting no change gives 0.70. A change of insulator was 0.69 eV off for electrons, against 0.64, and 0.87 for holes, against 0.92. Without silica, both were about twice as far off as predicting no change. Against internal photoemission, the conduction edges of insulators other than silica lay 0.5 eV too low on silicon, on average, and 0.5 eV too high on germanium. Barriers for holes were 0.7 eV too high on average, and Al₂O₃'s and HfO₂'s on silicon 0.9 to 2.3 eV too high. Nine of the alloy channels weren't compared, SiGe among them. The channel's gap, which the barrier for electrons subtracts, is unchecked, as are the density, the permittivity and the bonds.", "properties": {}}, "caveats": ["The potential feels no long-range field, and it sets where the ions near the interface end up, and so the interface's dipole. Melting eight pairs again in r²SCAN moved their mean barriers by up to 0.7 eV, and the standard errors leave that out.", "A stack has a gap if r²SCAN gives it over 0.3 eV at its one k-point. The others are averaged in, and the mean is unsound if they are the majority.", "By our own rule, a cell is partly crystallised if its cations' strongest Bragg peak is over half a perfect crystal's. Glassy ones have 0.15 to 0.4 of it, and some lie between.", "The hybrid's gaps of these glasses can miss those of real films by about 2 eV either way. Silica's is 9.9 eV against a measured 8.9 (Afanas'ev and Stesmans, 2000)."], "this_stack": {"electron_barrier_ev": -0.086, "hole_barrier_ev": 2.204, "r2scan_gap_at_one_k_point_ev": 0.042}, "mean_of_all_stacks": {"electron_barrier_ev": -0.317, "hole_barrier_ev": 2.433, "percent_with_a_gap": 70.0}, "partly_crystallised": false, "strongest_bragg_peak_of_the_cations": 0.213, "mean_atom_of_the_channel_faces": {"bonds_to_insulator_anions": 2.05, "bonds_to_insulator_cations": 0.0, "bonds_along_the_face": 0.0, "share_with_under_four_bonds": 0.0}, "largest_force_left_ev_angstrom": 0.128, "quench_ps": 13.8, "structure_from_learned_potential": {"lattice_angstrom": [[8.708, 4.354, 0.0], [-4.354, 8.708, 0.0], [0.0, 0.0, 30.03]], "sites_fractional": [["Si", 0.0034, 0.0029, 0.4338], ["Si", 0.2948, 0.1004, 0.4342], ["Si", 0.2317, 0.407, 0.4419], ["Si", 0.514, 0.5038, 0.4309], ["Si", 0.4337, 0.8046, 0.439], ["Si", 0.7181, 0.9072, 0.4307], ["Si", 0.5819, 0.1938, 0.4308], ["Si", 0.8637, 0.2946, 0.4397], ["Si", 0.7915, 0.5972, 0.4324], ["Si", 0.0704, 0.699, 0.4386], ["C", 0.2499, 0.2552, 0.4003], ["C", 0.3509, 0.9444, 0.4017], ["C", 0.4561, 0.6561, 0.3987], ["C", 0.5486, 0.3496, 0.396], ["C", 0.65, 0.0502, 0.3959], ["C", 0.7525, 0.7507, 0.3968], ["C", 0.8439, 0.445, 0.399], ["C", 0.9456, 0.1556, 0.401], ["C", 0.0473, 0.8489, 0.3987], ["C", 0.1513, 0.5513, 0.4048], ["Si", 0.0979, 0.2047, 0.3644], ["Si", 0.2005, 0.8965, 0.3639], ["Si", 0.2995, 0.6033, 0.3646], ["Si", 0.397, 0.3008, 0.3619], ["Si", 0.4986, 0.9975, 0.3622], ["Si", 0.6021, 0.7023, 0.3613], ["Si", 0.6994, 0.3983, 0.3612], ["Si", 0.8009, 0.1024, 0.362], ["Si", 0.9017, 0.8, 0.3614], ["Si", 0.0007, 0.4967, 0.365], ["C", 0.15, 0.05, 0.3262], ["C", 0.45, 0.15, 0.3262], ["C", 0.35, 0.45, 0.3262], ["C", 0.65, 0.55, 0.3262], ["C", 0.55, 0.85, 0.3262], ["C", 0.85, 0.95, 0.3262], ["C", 0.75, 0.25, 0.3262], ["C", 0.05, 0.35, 0.3262], ["C", 0.95, 0.65, 0.3262], ["C", 0.25, 0.75, 0.3262], ["Si", 0.0, 0.0, 0.29], ["Si", 0.3, 0.1, 0.29], ["Si", 0.2, 0.4, 0.29], ["Si", 0.5, 0.5, 0.29], ["Si", 0.4, 0.8, 0.29], ["Si", 0.7, 0.9, 0.29], ["Si", 0.6, 0.2, 0.29], ["Si", 0.9, 0.3, 0.29], ["Si", 0.8, 0.6, 0.29], ["Si", 0.1, 0.7, 0.29], ["C", 0.25, 0.25, 0.2537], ["C", 0.35, 0.95, 0.2537], ["C", 0.45, 0.65, 0.2537], ["C", 0.55, 0.35, 0.2537], ["C", 0.65, 0.05, 0.2537], ["C", 0.75, 0.75, 0.2537], ["C", 0.85, 0.45, 0.2537], ["C", 0.95, 0.15, 0.2537], ["C", 0.05, 0.85, 0.2537], ["C", 0.15, 0.55, 0.2537], ["Si", 0.1, 0.2, 0.2175], ["Si", 0.2, 0.9, 0.2175], ["Si", 0.3, 0.6, 0.2175], ["Si", 0.4, 0.3, 0.2175], ["Si", 0.5, 1.0, 0.2175], ["Si", 0.6, 0.7, 0.2175], ["Si", 0.7, 0.4, 0.2175], ["Si", 0.8, 0.1, 0.2175], ["Si", 0.9, 0.8, 0.2175], ["Si", 1.0, 0.5, 0.2175], ["C", 0.15, 0.05, 0.1812], ["C", 0.45, 0.15, 0.1812], ["C", 0.35, 0.45, 0.1812], ["C", 0.65, 0.55, 0.1812], ["C", 0.55, 0.85, 0.1812], ["C", 0.85, 0.95, 0.1812], ["C", 0.75, 0.25, 0.1812], ["C", 0.05, 0.35, 0.1812], ["C", 0.95, 0.65, 0.1812], ["C", 0.25, 0.75, 0.1812], ["Si", 0.0, 0.0, 0.145], ["Si", 0.3, 0.1, 0.145], ["Si", 0.2, 0.4, 0.145], ["Si", 0.5, 0.5, 0.145], ["Si", 0.4, 0.8, 0.145], ["Si", 0.7, 0.9, 0.145], ["Si", 0.6, 0.2, 0.145], ["Si", 0.9, 0.3, 0.145], ["Si", 0.8, 0.6, 0.145], ["Si", 0.1, 0.7, 0.145], ["C", 0.25, 0.25, 0.1087], ["C", 0.35, 0.95, 0.1087], ["C", 0.45, 0.65, 0.1087], ["C", 0.55, 0.35, 0.1087], ["C", 0.65, 0.05, 0.1087], ["C", 0.75, 0.75, 0.1087], ["C", 0.85, 0.45, 0.1087], ["C", 0.95, 0.15, 0.1087], ["C", 0.05, 0.85, 0.1087], ["C", 0.15, 0.55, 0.1087], ["Si", 0.1, 0.2001, 0.0752], ["Si", 0.2001, 0.8974, 0.0713], ["Si", 0.2999, 0.6014, 0.069], ["Si", 0.3992, 0.3021, 0.0736], ["Si", 0.5015, 0.9975, 0.0727], ["Si", 0.5994, 0.6991, 0.0688], ["Si", 0.6981, 0.4022, 0.0721], ["Si", 0.7999, 0.0998, 0.075], ["Si", 0.8981, 0.7982, 0.0697], ["Si", 0.0004, 0.5037, 0.0699], ["C", 0.1492, 0.0545, 0.0402], ["C", 0.4496, 0.1511, 0.0404], ["C", 0.348, 0.4456, 0.0351], ["C", 0.6426, 0.5452, 0.0318], ["C", 0.5545, 0.8534, 0.0332], ["C", 0.848, 0.9566, 0.0388], ["C", 0.7515, 0.2474, 0.0405], ["C", 0.0508, 0.3444, 0.0399], ["C", 0.947, 0.6511, 0.0282], ["C", 0.2521, 0.7516, 0.0305], ["Si", 0.9964, 0.0143, 0.0048], ["Si", 0.2984, 0.1047, 0.0054], ["Si", 0.1985, 0.379, 0.0012], ["Si", 0.4936, 0.47, 0.9931], ["Si", 0.4009, 0.8266, 0.994], ["Si", 0.7055, 0.9257, 0.9975], ["Si", 0.6016, 0.1972, 0.0065], ["Si", 0.9029, 0.2905, 0.0051], ["Si", 0.7941, 0.5705, 0.992], ["Si", 0.0975, 0.7283, 0.9883], ["O", 0.5658, 0.3267, 0.9761], ["O", 0.5937, 0.4965, 0.7664], ["O", 0.2285, 0.2249, 0.6969], ["Al", 0.206, 0.0466, 0.6937], ["Sn", 0.7448, 0.9622, 0.5627], ["Sn", 0.4323, 0.7643, 0.7176], ["O", 0.6326, 0.7969, 0.7209], ["O", 0.8762, 0.9328, 0.6106], ["Al", 0.4362, 0.7885, 0.8917], ["Al", 0.9959, 0.7425, 0.8284], ["Sn", 0.5191, 0.7628, 0.5392], ["O", 0.4453, 0.1063, 0.6395], ["O", 0.1397, 0.7693, 0.4809], ["O", 0.9711, 0.3058, 0.724], ["O", 0.5248, 0.5916, 0.5779], ["O", 0.3428, 0.9751, 0.9764], ["O", 0.349, 0.9316, 0.8749], ["O", 0.1733, 0.3649, 0.4891], ["O", 0.1343, 0.4661, 0.7617], ["Sn", 0.3375, 0.033, 0.5877], ["Sn", 0.8441, 0.3714, 0.6753], ["O", 0.7866, 0.8699, 0.9559], ["O", 0.6504, 0.5529, 0.4595], ["Al", 0.9335, 0.8604, 0.7425], ["Al", 0.4538, 0.3977, 0.7536], ["Al", 0.6726, 0.5044, 0.6013], ["O", 0.6289, 0.3875, 0.6488], ["O", 0.4166, 0.5018, 0.9469], ["O", 0.3064, 0.1119, 0.7982], ["O", 0.496, 0.2299, 0.7326], ["O", 0.8364, 0.9699, 0.7781], ["O", 0.1705, 0.0286, 0.6368], ["Sn", 0.1528, 0.772, 0.5457], ["Sn", 0.7055, 0.8851, 0.8208], ["Al", 0.243, 0.5648, 0.7987], ["O", 0.3887, 0.7486, 0.4883], ["O", 0.254, 0.2385, 0.9769], ["O", 0.076, 0.984, 0.731], ["Sn", 0.1051, 0.5289, 0.9023], ["Al", 0.4127, 0.0708, 0.8487], ["O", 0.2399, 0.5712, 0.5584], ["O", 0.7887, 0.5418, 0.7123], ["O", 0.3837, 0.4599, 0.4601], ["O", 0.9942, 0.6972, 0.5761], ["O", 0.7202, 0.7835, 0.5328], ["O", 0.049, 0.285, 0.5714], ["O", 0.3513, 0.4463, 0.7058], ["O", 0.3781, 0.4406, 0.8055], ["O", 0.3445, 0.1975, 0.5493], ["Sn", 0.4243, 0.4053, 0.8865], ["O", 0.7293, 0.6249, 0.9467], ["O", 0.4845, 0.6815, 0.6604], ["O", 0.3401, 0.8082, 0.578], ["O", 0.7763, 0.6269, 0.6314], ["O", 0.7722, 0.417, 0.5651], ["O", 0.1482, 0.0536, 0.4587], ["Al", 0.7658, 0.5768, 0.7712], ["O", 0.8978, 0.7863, 0.689], ["O", 0.1428, 0.9804, 0.5557], ["O", 0.4721, 0.2127, 0.8761], ["O", 0.8464, 0.4434, 0.8018], ["Sn", 0.3429, 0.611, 0.6182], ["O", 0.4079, 0.6357, 0.8601], ["O", 0.6147, 0.8359, 0.8808], ["Al", 0.4419, 0.0773, 0.7593], ["O", 0.4421, 0.147, 0.4583], ["O", 0.6407, 0.067, 0.9768], ["O", 0.1209, 0.4739, 0.9676], ["Sn", 0.4334, 0.2911, 0.6653], ["O", 0.9258, 0.6421, 0.4602], ["O", 0.133, 0.7018, 0.9362], ["O", 0.6603, 0.6947, 0.805], ["O", 0.1224, 0.618, 0.8388], ["O", 0.2249, 0.3831, 0.8818], ["Al", 0.989, 0.3648, 0.7791], ["O", 0.8571, 0.9537, 0.4594], ["O", 0.8751, 0.2036, 0.6412], ["O", 0.4514, 0.757, 0.9497], ["O", 0.0228, 0.2281, 0.8144], ["O", 0.8496, 0.418, 0.9762], ["O", 0.5371, 0.9657, 0.5618], ["O", 0.1963, 0.7071, 0.6542], ["Al", 0.7306, 0.6955, 0.6844], ["O", 0.8641, 0.804, 0.8636], ["O", 0.0504, 0.8868, 0.9773], ["O", 0.8526, 0.1261, 0.5469], ["Al", 0.1488, 0.3905, 0.7063], ["O", 0.3276, 0.4008, 0.6173], ["Sn", 0.1044, 0.0611, 0.7952], ["Sn", 0.7945, 0.3585, 0.8673], ["Al", 0.7579, 0.7635, 0.9106], ["O", 0.0322, 0.4768, 0.663], ["O", 0.7145, 0.2358, 0.4597], ["Al", 0.5272, 0.5736, 0.8186], ["O", 0.9502, 0.1532, 0.9774], ["O", 0.9159, 0.7057, 0.7754], ["O", 0.5807, 0.8693, 0.4586], ["O", 0.3611, 0.9642, 0.7191], ["O", 0.6084, 0.4678, 0.8614], ["O", 0.9254, 0.3424, 0.4855], ["O", 0.3461, 0.6884, 0.7696], ["Al", 0.8854, 0.3083, 0.5411], ["Sn", 0.9949, 0.6735, 0.6408], ["O", 0.5436, 0.013, 0.8045], ["Sn", 0.0019, 0.0945, 0.6016], ["Sn", 0.2318, 0.3624, 0.5532], ["O", 0.9101, 0.5217, 0.8885], ["O", 0.1009, 0.8795, 0.816]]}, "structure_after_r2scan": {"lattice_angstrom": [[8.708, 4.354, 0.0], [-4.354, 8.708, 0.0], [0.0, 0.0, 30.03]], "sites_fractional": [["Si", 0.0035, 0.0024, 0.4332], ["Si", 0.296, 0.1004, 0.434], ["Si", 0.2325, 0.4048, 0.4417], ["Si", 0.5142, 0.5039, 0.4307], ["Si", 0.4322, 0.8054, 0.4396], ["Si", 0.7182, 0.9059, 0.4303], ["Si", 0.5845, 0.1945, 0.431], ["Si", 0.8668, 0.2937, 0.438], ["Si", 0.7923, 0.597, 0.4318], ["Si", 0.0713, 0.6968, 0.4375], ["C", 0.2506, 0.2546, 0.4003], ["C", 0.3515, 0.9439, 0.4021], ["C", 0.4554, 0.657, 0.3994], ["C", 0.5491, 0.3496, 0.3963], ["C", 0.6502, 0.0497, 0.3963], ["C", 0.7525, 0.7504, 0.3966], ["C", 0.8439, 0.4448, 0.3987], ["C", 0.9461, 0.1546, 0.4004], ["C", 0.0474, 0.8481, 0.3986], ["C", 0.1512, 0.5489, 0.4047], ["Si", 0.0986, 0.2042, 0.3641], ["Si", 0.2006, 0.8963, 0.3638], ["Si", 0.2995, 0.6026, 0.3647], ["Si", 0.3977, 0.301, 0.362], ["Si", 0.4992, 0.9973, 0.3624], ["Si", 0.6016, 0.7027, 0.3615], ["Si", 0.6993, 0.3981, 0.3612], ["Si", 0.8007, 0.102, 0.3619], ["Si", 0.9016, 0.7998, 0.3613], ["Si", 0.0005, 0.4965, 0.3647], ["C", 0.15, 0.05, 0.3262], ["C", 0.45, 0.15, 0.3262], ["C", 0.35, 0.45, 0.3262], ["C", 0.65, 0.55, 0.3262], ["C", 0.55, 0.85, 0.3262], ["C", 0.85, 0.95, 0.3262], ["C", 0.75, 0.25, 0.3262], ["C", 0.05, 0.35, 0.3262], ["C", 0.95, 0.65, 0.3262], ["C", 0.25, 0.75, 0.3262], ["Si", 0.0, 0.0, 0.29], ["Si", 0.3, 0.1, 0.29], ["Si", 0.2, 0.4, 0.29], ["Si", 0.5, 0.5, 0.29], ["Si", 0.4, 0.8, 0.29], ["Si", 0.7, 0.9, 0.29], ["Si", 0.6, 0.2, 0.29], ["Si", 0.9, 0.3, 0.29], ["Si", 0.8, 0.6, 0.29], ["Si", 0.1, 0.7, 0.29], ["C", 0.25, 0.25, 0.2537], ["C", 0.35, 0.95, 0.2537], ["C", 0.45, 0.65, 0.2537], ["C", 0.55, 0.35, 0.2537], ["C", 0.65, 0.05, 0.2537], ["C", 0.75, 0.75, 0.2537], ["C", 0.85, 0.45, 0.2537], ["C", 0.95, 0.15, 0.2537], ["C", 0.05, 0.85, 0.2537], ["C", 0.15, 0.55, 0.2537], ["Si", 0.1, 0.2, 0.2175], ["Si", 0.2, 0.9, 0.2175], ["Si", 0.3, 0.6, 0.2175], ["Si", 0.4, 0.3, 0.2175], ["Si", 0.5, 1.0, 0.2175], ["Si", 0.6, 0.7, 0.2175], ["Si", 0.7, 0.4, 0.2175], ["Si", 0.8, 0.1, 0.2175], ["Si", 0.9, 0.8, 0.2175], ["Si", 1.0, 0.5, 0.2175], ["C", 0.15, 0.05, 0.1812], ["C", 0.45, 0.15, 0.1812], ["C", 0.35, 0.45, 0.1812], ["C", 0.65, 0.55, 0.1812], ["C", 0.55, 0.85, 0.1812], ["C", 0.85, 0.95, 0.1812], ["C", 0.75, 0.25, 0.1812], ["C", 0.05, 0.35, 0.1812], ["C", 0.95, 0.65, 0.1812], ["C", 0.25, 0.75, 0.1812], ["Si", 0.0, 0.0, 0.145], ["Si", 0.3, 0.1, 0.145], ["Si", 0.2, 0.4, 0.145], ["Si", 0.5, 0.5, 0.145], ["Si", 0.4, 0.8, 0.145], ["Si", 0.7, 0.9, 0.145], ["Si", 0.6, 0.2, 0.145], ["Si", 0.9, 0.3, 0.145], ["Si", 0.8, 0.6, 0.145], ["Si", 0.1, 0.7, 0.145], ["C", 0.25, 0.25, 0.1087], ["C", 0.35, 0.95, 0.1087], ["C", 0.45, 0.65, 0.1087], ["C", 0.55, 0.35, 0.1087], ["C", 0.65, 0.05, 0.1087], ["C", 0.75, 0.75, 0.1087], ["C", 0.85, 0.45, 0.1087], ["C", 0.95, 0.15, 0.1087], ["C", 0.05, 0.85, 0.1087], ["C", 0.15, 0.55, 0.1087], ["Si", 0.1003, 0.2002, 0.0749], ["Si", 0.1998, 0.8973, 0.0706], ["Si", 0.3015, 0.6018, 0.0693], ["Si", 0.4006, 0.3013, 0.074], ["Si", 0.5005, 0.9984, 0.0725], ["Si", 0.5996, 0.6991, 0.0687], ["Si", 0.6993, 0.4008, 0.072], ["Si", 0.8003, 0.0989, 0.075], ["Si", 0.8986, 0.7976, 0.0699], ["Si", 0.9997, 0.5023, 0.0705], ["C", 0.1498, 0.0552, 0.0395], ["C", 0.4493, 0.1521, 0.0398], ["C", 0.3537, 0.4463, 0.0361], ["C", 0.6451, 0.5454, 0.0312], ["C", 0.5533, 0.8532, 0.0327], ["C", 0.8495, 0.955, 0.0387], ["C", 0.7523, 0.2459, 0.0401], ["C", 0.0524, 0.3456, 0.039], ["C", 0.9448, 0.6484, 0.0298], ["C", 0.2519, 0.7495, 0.0301], ["Si", 0.9997, 0.0076, 0.0041], ["Si", 0.297, 0.1107, 0.0049], ["Si", 0.203, 0.3883, 0.0037], ["Si", 0.4985, 0.4692, 0.994], ["Si", 0.3971, 0.83, 0.9936], ["Si", 0.7061, 0.9257, 0.9981], ["Si", 0.6022, 0.1956, 0.0064], ["Si", 0.9045, 0.2856, 0.0053], ["Si", 0.7977, 0.5679, 0.9916], ["Si", 0.0859, 0.7067, 0.9865], ["O", 0.5661, 0.3245, 0.9756], ["O", 0.6055, 0.4897, 0.7666], ["O", 0.2433, 0.2175, 0.6976], ["Al", 0.2195, 0.0399, 0.6935], ["Sn", 0.7702, 0.9573, 0.5597], ["Sn", 0.4502, 0.7544, 0.7171], ["O", 0.6521, 0.7905, 0.7198], ["O", 0.8967, 0.9303, 0.609], ["Al", 0.4486, 0.7928, 0.8912], ["Al", 0.0091, 0.7424, 0.8267], ["Sn", 0.5417, 0.7599, 0.5376], ["O", 0.4626, 0.0991, 0.6411], ["O", 0.1447, 0.7624, 0.4797], ["O", 0.987, 0.3047, 0.7238], ["O", 0.5505, 0.5874, 0.5764], ["O", 0.3418, 0.98, 0.9761], ["O", 0.3659, 0.9376, 0.8739], ["O", 0.1843, 0.3547, 0.49], ["O", 0.1502, 0.4631, 0.7621], ["Sn", 0.3628, 0.028, 0.5875], ["Sn", 0.8648, 0.3695, 0.6736], ["O", 0.789, 0.868, 0.957], ["O", 0.6507, 0.5541, 0.4595], ["Al", 0.939, 0.8587, 0.7399], ["Al", 0.4649, 0.3897, 0.7545], ["Al", 0.6952, 0.4946, 0.599], ["O", 0.6468, 0.3801, 0.6471], ["O", 0.4341, 0.5093, 0.9464], ["O", 0.3182, 0.1101, 0.7971], ["O", 0.5113, 0.2242, 0.7327], ["O", 0.8521, 0.9667, 0.7791], ["O", 0.1883, 0.0203, 0.6366], ["Sn", 0.1899, 0.7667, 0.5425], ["Sn", 0.7169, 0.8816, 0.8205], ["Al", 0.2542, 0.5598, 0.8005], ["O", 0.3906, 0.7593, 0.4921], ["O", 0.2513, 0.2485, 0.9769], ["O", 0.088, 0.977, 0.7311], ["Sn", 0.0998, 0.5141, 0.9032], ["Al", 0.4284, 0.0757, 0.8473], ["O", 0.2687, 0.5662, 0.5573], ["O", 0.7994, 0.5363, 0.711], ["O", 0.3831, 0.4634, 0.4601], ["O", 0.0334, 0.7021, 0.5774], ["O", 0.7424, 0.7769, 0.5318], ["O", 0.0724, 0.2795, 0.5706], ["O", 0.3658, 0.4393, 0.7066], ["O", 0.3891, 0.4355, 0.8068], ["O", 0.3741, 0.1986, 0.5523], ["Sn", 0.4372, 0.413, 0.8877], ["O", 0.7469, 0.6184, 0.9436], ["O", 0.5158, 0.6672, 0.6614], ["O", 0.3703, 0.8011, 0.5811], ["O", 0.8024, 0.6133, 0.6295], ["O", 0.7963, 0.4033, 0.5647], ["O", 0.1486, 0.0524, 0.458], ["Al", 0.7742, 0.5781, 0.7687], ["O", 0.9115, 0.7806, 0.6868], ["O", 0.1796, 0.9745, 0.5541], ["O", 0.4933, 0.2224, 0.8725], ["O", 0.8602, 0.4461, 0.8002], ["Sn", 0.3701, 0.607, 0.6177], ["O", 0.417, 0.6371, 0.8598], ["O", 0.6282, 0.8347, 0.8807], ["Al", 0.454, 0.0714, 0.7582], ["O", 0.4437, 0.1471, 0.4582], ["O", 0.6417, 0.0656, 0.9765], ["O", 0.1542, 0.5156, 0.9726], ["Sn", 0.4534, 0.287, 0.6647], ["O", 0.9268, 0.6414, 0.4594], ["O", 0.0459, 0.6892, 0.9319], ["O", 0.668, 0.6949, 0.8026], ["O", 0.1218, 0.6056, 0.8395], ["O", 0.2387, 0.3838, 0.8855], ["Al", 0.0046, 0.3628, 0.7785], ["O", 0.8572, 0.9533, 0.4591], ["O", 0.9022, 0.1993, 0.6417], ["O", 0.4435, 0.7614, 0.9484], ["O", 0.0302, 0.2228, 0.8136], ["O", 0.8592, 0.4176, 0.9772], ["O", 0.5621, 0.9628, 0.5606], ["O", 0.2276, 0.6974, 0.6576], ["Al", 0.7414, 0.6862, 0.6806], ["O", 0.8729, 0.7887, 0.8619], ["O", 0.0595, 0.8759, 0.9791], ["O", 0.882, 0.1185, 0.5446], ["Al", 0.1678, 0.3856, 0.7064], ["O", 0.3473, 0.3985, 0.618], ["Sn", 0.1154, 0.0551, 0.7951], ["Sn", 0.7818, 0.3463, 0.8558], ["Al", 0.773, 0.7642, 0.9113], ["O", 0.0534, 0.4748, 0.6635], ["O", 0.7184, 0.2371, 0.4596], ["Al", 0.53, 0.5792, 0.8152], ["O", 0.9515, 0.148, 0.9772], ["O", 0.9281, 0.7055, 0.7738], ["O", 0.583, 0.8644, 0.4595], ["O", 0.3741, 0.9535, 0.7195], ["O", 0.62, 0.4764, 0.8602], ["O", 0.938, 0.3385, 0.4828], ["O", 0.3739, 0.677, 0.772], ["Al", 0.9107, 0.3014, 0.5384], ["Sn", 0.0225, 0.6719, 0.6411], ["O", 0.5574, 0.0124, 0.8038], ["Sn", 0.0245, 0.0905, 0.6006], ["Sn", 0.2548, 0.3582, 0.5522], ["O", 0.9269, 0.4215, 0.8924], ["O", 0.1206, 0.8768, 0.8194]]}, "definitions": "The barrier for holes is the channel's valence edge less the insulator's, and that for electrons is the insulator's conduction edge less the channel's. By our own rule, the glass's valence edge passes over one filled level for every 20 anions, which in oxides usually puts it 0.2 to 0.7 eV under the highest, and with nitrogen can put it further. Its conduction edge passes over up to as many empty levels that are spread over fewer than ten atoms.", "run_times": ["r²SCAN and HSE06 on the channel's crystal in our DFT code (8 atoms): 9 s on 16 vCPUs (AMD EPYC).", "melt, quench and vibrations of the glass with PET-MAD, 6 runs (121 atoms): 2,527 to 3,013 s each on 4 vCPUs (AMD EPYC).", "r²SCAN relaxation of the glass in our DFT code, 6 runs (121 atoms): 102 to 208 s each on 16 vCPUs (AMD EPYC, Intel Xeon).", "levels of the glass in our DFT code, once with HSE06 and twice with dielectric-dependent PBE0, 6 runs (121 atoms): 276 to 430 s each on 16 vCPUs (AMD EPYC, Intel Xeon).", "melt and quench of the insulator on the channel with PET-MAD, 10 runs (238 atoms): 495 to 1,336 s each on 16 vCPUs (AMD EPYC, Intel Xeon).", "r²SCAN relaxation of the stack in our DFT code, 10 runs (238 atoms): 74 to 360 s each on 16 vCPUs (AMD EPYC, Intel Xeon)."]}